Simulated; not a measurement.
{"formula": "NaTlCa2Cl6", "space_group": "R3", "property": "relaxed structure and formation energy", "method": {"name": "r²SCAN+rVV10", "program": "our DFT code"}, "notes": ["A learned potential took the relaxation's first steps, and DFT finished it. No distortion of lower symmetry was looked for, except any that an order of spins or orbitals brings, so the crystal may be unstable against one.", "The values with spin–orbit coupling rest on a further run, with no atom moved. All the others leave it out. In our tests on six compounds, our DFT code and VASP differed by 0.01 eV per atom on average in the coupling's effect on the formation energy.", "The hull is built from a list of measured and predicted phases of these elements, in the same method. Most of those were relaxed by a learned potential and then loosely by DFT, which in a few left the potential's cell as it was.", "Without spin–orbit coupling, which lowers free atoms of Tl, Pb, Bi and Po, the cohesive energy is too high.", "A label such as Ca1 counts that element's sites, in the structure's order.", "The formation energy is relative to bcc Na, hcp Tl, fcc Ca and Cl₂ molecules.", "Our list of phases has no other structure of this formula, so none was compared.", "Without spin–orbit coupling, the gap in r²SCAN+rVV10 of a halide of Tl or Pb is typically about 10% too narrow.", "With spin–orbit coupling a gap in r²SCAN+rVV10 is usually too narrow, so it needn't be nearer the real one than the gap without."], "values": {"formation_energy_eV_per_atom": -2.335, "energy_above_hull_meV_per_atom": 33, "cohesive_energy_eV_per_atom": 3.91, "band_gap_eV": 4.66, "gap_is_direct": true, "least_direct_gap_eV": 4.66, "density_g_per_cm3": 3.1, "volume_Å3_per_atom": 27.82, "magnetic_order": "none", "formation_energy_with_spin_orbit_eV_per_atom": -2.317, "band_gap_with_spin_orbit_eV": 4.4, "least_direct_gap_with_spin_orbit_eV": 4.4, "dimensions_of_bonding": 3, "is_polar": true, "nearest_neighbours_Å": {"Ca–Cl": 2.69, "Na–Cl": 2.84, "Tl–Cl": 3.08}, "neighbours": {"Na": "6 Cl (3 at 2.84 and 3 at 2.89 Å) [NaCl₆ octahedron, angles 77 to 108°]", "Tl": "6 Cl (3 at 3.08 and 3 at 3.36 Å)", "Ca1": "6 Cl (3 at 2.71 and 3 at 2.73 Å) [CaCl₆ octahedron, angles 82 to 98°]", "Ca2": "6 Cl (3 at 2.69 and 3 at 2.74 Å) [CaCl₆ octahedron, angles 82 to 95°]", "Cl1": "2 Ca at 2.71 and 2.74 Å, 1 Na at 2.84 Å and 1 Tl at 3.36 Å", "Cl2": "2 Ca at 2.69 and 2.73 Å, 1 Na at 2.89 Å and 1 Tl at 3.08 Å"}, "shortest_distances_of_other_pairs_Å": {"Na–Ca": 3.8}, "lowest_mixture_of_other_formulas": [{"formula": "TlCaCl3", "space_group": "Cmcm", "share_of_atoms": 0.5, "formation_energy_eV_per_atom": -2.191, "structure_is_from": "the Materials Project"}, {"formula": "CaCl2", "space_group": "Pbca", "share_of_atoms": 0.3, "formation_energy_eV_per_atom": -2.808, "structure_is_by_analogy": true}, {"formula": "NaCl", "space_group": "Fm-3m", "share_of_atoms": 0.2, "formation_energy_eV_per_atom": -2.147, "structure_is_from": "the Materials Project"}], "energy_above_that_mixture_meV_per_atom": 33}, "structure": {"cell": {"a": 7.218, "c": 18.503}, "sites": [["Na", "3a", 0, 0, 0], ["Tl", "3a", 0, 0, 0.475], ["Ca", "3a", 0, 0, 0.2053], ["Ca", "3a", 0, 0, 0.6964], ["Cl", "9b", 0.0379, 0.3442, 0.2775], ["Cl", "9b", 0.0927, 0.7437, 0.7755]], "relaxed_in": "r²SCAN+rVV10", "before_relaxation": {"source": "a calculated one from the Alexandria database", "space_group": "R3", "cell": {"a": 7.321, "c": 18.97}, "sites": [["Na", "3a", 0, 0, 0], ["Tl", "3a", 0, 0, 0.4788], ["Ca", "3a", 0, 0, 0.204], ["Ca", "3a", 0, 0, 0.6966], ["Cl", "9b", 0.0421, 0.3426, 0.2777], ["Cl", "9b", 0.0926, 0.7429, 0.7746]]}}, "notes_on_the_results": {"notes": ["Through its 6 Cl, Na shares a face with 1 Ca, edges with 3 Ca, and corners with 6 Tl and 3 Ca. Through its 6 Cl, Tl shares a face with 1 Ca, edges with 3 Ca, and corners with 6 Na and 3 Ca. Through its 6 Cl, Ca1 shares a face with 1 Na, edges with 3 Tl, and corners with 3 Na and 6 Ca (Ca–Cl–Ca 138 to 154°). Through its 6 Cl, Ca2 shares a face with 1 Tl, edges with 3 Na, and corners with 3 Tl and 6 Ca (Ca–Cl–Ca 138 to 154°).", "The CaCl₂ in the mixture lies 10 meV per atom below a measured form, which is in space group Pnnm (COD 1011280).", "No moments survive from a start with parallel spins.", "The band gap is direct, at the zone-boundary point k = (0, 0, 1.5). Here k is in the reciprocal axes of the conventional cell."], "on_the_method": {"known_error": "On compounds with a large volume per atom in our tests, it missed measured formation enthalpies by 0.06 eV per atom and volumes by 1.7% on average. Its competing phases and elements may have used any of our builds. Put on one zero, their energies agreed within 0.13 meV per atom in nine of ten, but about one magnetic run in fifty ended in another state."}}, "run_times": {"relaxation_and_ground_state": ["The learned potential PET-MAD, first guess at the structure, which DFT may not use (10 atoms): 13 s on 4 vCPUs (AMD EPYC).", "Our DFT code, r²SCAN+rVV10 single point, 2 runs (10 atoms): 7 s (3×3×3 k-mesh) and 15 s (50 k-points, spin-polarised) on 4 vCPUs (Intel Xeon).", "Our DFT code, r²SCAN+rVV10 relaxation, 2 runs (10 atoms): 5 s (50 k-points, 5 steps) and 8 s (5×5×5 k-mesh, 2 steps) on 16 vCPUs.", "Our DFT code, r²SCAN+rVV10 single point with band energies, 2 runs (10 atoms, 50 k-points): 10 s (bands at 3 k-points) and 23 s (bands at 42 k-points) on 4 vCPUs (Intel Xeon).", "Our DFT code, r²SCAN+rVV10+SOC single point with band energies, 2 runs (10 atoms, 3×3×3 k-mesh): 7 s (bands at 7 k-points) and 7 s (with a search for the band edges over many further k-points) on 16 vCPUs.", "Together these used 12 vCPU-minutes."]}}